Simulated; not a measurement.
{"formula": "Ca2ScZrO6", "space_group": "P2_1/c", "property": "electric field gradients and quadrupole couplings", "method": {"name": "r²SCAN", "program": "dft", "known_error": "In our tests on 74 crystals, none a known magnet or with a U, 83 quadrupole couplings lay typically 10% from the measured ones, but small ones can be far off, and in four salts with nearly degenerate d orbitals Fe's Mössbauer splittings were mostly 1.6 to 3 times too large."}, "notes": ["The gradients are for atoms at rest. Vzz is the tensor's principal value of largest size. A coupling is the size of eQVzz/h, for the isotope's tabulated quadrupole moment Q (Stone, IAEA, INDC(NDS)-0833, 2021). A site's number counts its element's sites in the structure's order.", "The gradients are those of the magnetic state, whose order, uneven filling of the orbitals or slight distortion can give a site a gradient or an asymmetry that the structure's symmetry forbids. Where it makes a site's atoms differ, the largest is given. An NQR line leaves out the hyperfine field of that order, which would split it.", "The remaining notes are on the crystal's structure and ground state.", "r²SCAN can give a metal moments that are too large, or that the real one lacks, and can choose the wrong order."], "caution": "Some of these results are doubtful; see the notes after them.", "structure": {"cell": {"a": 5.597, "b": 5.799, "c": 9.619, "beta": 125.04}, "sites": [["Ca", "4e", 0.2298, 0.0555, 0.7481], ["Sc", "2a", 0, 0, 0], ["Zr", "2d", 0.5, 0, 0.5], ["O", "4e", 0.1439, 0.2059, 0.4397], ["O", "4e", 0.2334, 0.7083, 0.4364], ["O", "4e", 0.3666, 0.0455, 0.2501]], "relaxed_in": "r²SCAN", "starting_structure": "a calculated one from the Alexandria database"}, "values": {"sites": {"Ca": {"Vzz_1e21_V_per_m2": 2.35, "asymmetry": 0.9, "isotope": "43Ca", "quadrupole_coupling_size_MHz": 2.32, "highest_NQR_line_MHz": 0.453}, "Sc": {"Vzz_1e21_V_per_m2": -1.03, "asymmetry": 0.93, "Vzz_axis": "at 45° to its shortest bond (to O)", "isotope": "45Sc", "quadrupole_coupling_size_MHz": 5.45, "highest_NQR_line_MHz": 1.06}, "Zr": {"Vzz_1e21_V_per_m2": 2.84, "asymmetry": 0.48, "isotope": "91Zr", "quadrupole_coupling_size_MHz": 12.1, "highest_NQR_line_MHz": 3.48}, "O1": {"Vzz_1e21_V_per_m2": 3.33, "asymmetry": 0.16, "isotope": "17O", "quadrupole_coupling_size_MHz": 2.06, "highest_NQR_line_MHz": 0.615}, "O2": {"Vzz_1e21_V_per_m2": 3.96, "asymmetry": 0.22, "isotope": "17O", "quadrupole_coupling_size_MHz": 2.45, "highest_NQR_line_MHz": 0.729}, "O3": {"Vzz_1e21_V_per_m2": 2.05, "asymmetry": 0.66, "isotope": "17O", "quadrupole_coupling_size_MHz": 1.27, "highest_NQR_line_MHz": 0.356}}}, "ground_state": {"method": "r²SCAN", "program": "dft", "energy_above_hull_meV_per_atom": 117, "magnetic_order": "ferromagnetic"}, "notes_on_the_results": {"notes": ["At Ca, Zr, O1, O2 and O3, a coarser mesh of k-points may change the gradient by up to a quarter, or by 0.04 × 10²¹ V/m² where it is small.", "Where the asymmetry is near 1, Vzz's sign and axis say little.", "The remaining notes are on the crystal's structure and ground state.", "The crystal's carriers and moments are those of holes in its anions' p bands. A functional without exact exchange spreads such holes too far, and so can a hybrid on the same symmetric structure. A real crystal would probably trap them, on single anions or in bonds between two, and not be a magnetic metal."]}, "run_times": {"this_property": ["r²SCAN single point with electric field gradients, 2 runs (20 atoms, spin-polarised): 63 s (350 k-points) and 2.5 min (756 k-points) on 16 vCPUs (AMD EPYC)."]}}